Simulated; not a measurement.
{"formula": "FeNiPdPt", "space_group": "I-4m2", "property": "Bader charges", "method": {"name": "r²SCAN, with Bader's analysis of the density", "program": "our DFT code", "known_error": "In our tests on over 100 crystals, our DFT code's and VASP's mean charges of an element differed by 0.01 e in the median, and by about 0.3 e at most, in perchlorates, where our DFT code's match a calculation with all the electrons."}, "notes": ["A Bader charge is not an oxidation state: in a salt it's usually smaller, and in an alloy it also counts how the atoms share the space.", "Our own script averages the atoms' charges, and gives any maximum of the density on a bond between two like atoms of a non-metal or metalloid to those atoms.", "Electrons between the atoms, as in an electride, count as an atom's unless the density has a maximum there.", "The values leave out spin–orbit coupling.", "The remaining notes are on the crystal's structure and ground state.", "r²SCAN puts the magnetic metals Cr, Fe and Co too low in energy beside many of their compounds, so one that has been made can seem unstable, most of all where that element is among its competing phases.", "r²SCAN can give a metal moments that are too large, or that the real one lacks, and can choose the wrong order."], "values": {"mean_charges_e": {"Fe": 0.84, "Ni": 0.23, "Pd": -0.31, "Pt": -0.76}, "mean_basin_volumes_Å3": {"Fe": 10.0, "Ni": 10.8, "Pd": 15.0, "Pt": 17.8}}, "structure": {"cell": {"a": 3.858, "c": 7.201}, "sites": [["Fe", "2a", 0, 0, 0], ["Ni", "2b", 0, 0, 0.5], ["Pd", "2c", 0, 0.5, 0.25], ["Pt", "2d", 0, 0.5, 0.75]], "relaxed_in": "r²SCAN", "starting_structure": "a calculated one from the Alexandria database"}, "ground_state": {"method": "r²SCAN", "program": "our DFT code", "energy_above_hull_meV_per_atom": 37, "magnetic_order": "ferromagnetic"}, "run_times": {"this_property": ["Our DFT code, r²SCAN single point with Bader charges (4 atoms, 3,888 k-points, spin-polarised): 2.4 min on 4 vCPUs (AMD EPYC)."]}}